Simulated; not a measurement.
{"formula": "IrAgZn2", "space_group": "P4/mmm", "property": "optical response and colour of a metal", "method": {"name": "r²SCAN", "program": "dft", "known_error": "In our tests on 21 metals, its reflectance near 633 nm missed the measured one by 4 percentage points in the median, but by 19 to 28 in copper, TiN and AuAl₂, and in an earlier test by 38 in VN."}, "notes": ["The spectrum is that of independent particles, without local fields or spin–orbit coupling. The free electrons' damping isn't calculated, but taken as 0.1 eV. The transitions between bands are smeared by 0.1 eV, and their lifetimes, which would smooth peaks and dips, are left out.", "A reflectance is a flat surface's at normal incidence, and the colour is that of its mirror reflection in daylight. They and ε are means over polarisations. The film is free-standing and has that mean ε, and the sunlight is AM1.5G. The sphere is far smaller than the wavelength, and a value for a range is a mean over photon energy. The dip is the lowest clear local minimum from 390 to 750 nm, and its place is only rough.", "r²SCAN puts the filled d bands of Ag too high, so any transitions from them begin too low, in a true metal by some tenths of an eV.", "The lowest plasmon is taken as the first energy at which ε₁ rises through zero with an ε₂ under 2, or under 5 if that zero is sharp. The strongest peak of energy loss can lie far higher. Over 8 eV ε₁ often grazes zero, so the plasmon can be many eV wide, and another zero could have counted. Its energy hasn't been tested against measurement."], "values": {"unscreened_plasma_energy_of_free_electrons_eV": 6.64, "least_unscreened_plasma_energy_over_polarisations_eV": 4.77, "polarisation_of_plasmon_and_onset": "across c", "lowest_plasmon_eV": 12.64, "interband_onset_eV": null, "reflectance_percent": {"450 nm": 46, "550 nm": 52, "633 nm": 54, "650 nm": 55}, "permittivity_at_633_nm": {"ε1": -2.2, "ε2": 11}, "dip_in_reflectance": {"wavelength_nm": 390, "reflectance_percent": 35}, "interband_ε2": {"0.5 eV": 23, "0.75 eV": 17, "1 eV": 12, "1.25 eV": 12, "1.5 eV": 11, "2 eV": 10, "3 eV": 9.3, "5 eV": 7.0}, "plasmonic_quality_−ε1/ε2_at_633_nm": 0.2, "colour_CIELAB": {"L*": 77, "a*": 0, "b*": 7, "C*": 7}, "sunlight_absorbed_by_an_opaque_piece_percent": 38, "daylight_through_a_10_nm_film_percent": 38, "width_of_hyperbolic_range_eV": 0.0, "absorption_of_a_small_sphere_in_water_um2_per_um3": {"400 to 700 nm": 24, "700 to 1350 nm": 5.6}, "mean_interband_ε2_from_800_to_2500_nm": 14}, "structure": {"cell": {"a": 4.34, "c": 3.031}, "sites": [["Ir", "1a", 0, 0, 0], ["Ag", "1c", 0.5, 0.5, 0], ["Zn", "2e", 0, 0.5, 0.5]], "relaxed_in": "r²SCAN", "starting_structure": "a calculated one from the Alexandria database"}, "ground_state": {"method": "r²SCAN", "program": "dft", "energy_above_hull_meV_per_atom": 56, "magnetic_order": "none"}, "notes_on_the_results": {"notes": ["The free electrons' plasma energy is 6.64 eV (7.4 across c and 4.8 along c). The plasmon is given for light polarised across c, where the crystal conducts best. That polarisation's ε₁ first rises through zero at 3.01 eV, but with an ε₂ of 5.6 that is too damped to count as a plasmon. The lowest zero that is sharp, or has little loss, is the plasmon at 12.64 eV.", "Up to 8 eV, the mean ε₂ of the transitions between bands has local peaks of 14 at 3.4 eV and 8.6 at 6.4 eV. For light polarised across c, the ε₂ of the transitions between bands is already over 1 at 0.3 eV, the lowest energy that is looked at, so no onset is given. A clear window, in which it stays under 1 just above the plasmon, is looked for only where the plasmon lies under 5 eV.", "At 633 nm, by axis, ε is −7.5 + 10i across c and 8.3 + 12i along c. Depending on the polarisation, it reflects 62% across c and 40% along c, a contrast of 22 points.", "Between 0.5 and 5 eV, a small sphere of it in water absorbs with its most prominent peak at 2.84 eV, where its cross-section for each volume is 36 μm² per μm³ and ε is −1.7 + 5.8i for the polarisation that absorbs most. By 5 eV that cross-section has risen further, to 65. The sphere's plasmon needs ε₁ near −3.5 and a small ε₂.", "From 0.99 eV to 3.00 eV, ε₁ is negative for one polarisation and positive for another, and that is the widest of several such stretches. But to count as hyperbolic it has to be larger in size than ε₂ in both, and no such range is 0.05 eV wide. Within that stretch it comes nearest at 1.99 eV, where ε is −7.3 + 10i across c and 8.6 + 12i along c."]}, "run_times": {"this_property": ["r²SCAN single point with independent-particle optics (4 atoms, 980 k-points, 490-point k-mesh for the optics, 56 bands, k·p interpolation between the k-points): 54 s on 4 vCPUs (Intel Xeon)."]}}